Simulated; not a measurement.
{"formula": "TiCoRhGa", "space_group": "F-43m", "property": "altermagnetism and spin splitting", "method": {"name": "r²SCAN", "program": "dft", "known_error": "Its classing of a given order agreed with a second analysis for all 137 antiferromagnets in our tests, so it is as sure as the calculated order and structure."}, "notes": ["The remaining notes are on the crystal's structure and ground state.", "r²SCAN puts the magnetic metals Cr, Fe and Co too low in energy beside many of their compounds, so one that has been made can seem unstable, most of all where that element is among its competing phases.", "r²SCAN can give a metal moments that are too large, or that the real one lacks, and can choose the wrong order."], "values": {"is_altermagnet": false, "largest_spin_moment_within_a_sphere_μB": 1.42}, "structure": {"cell": {"a": 5.972}, "sites": [["Ti", "4a", 0, 0, 0], ["Co", "4c", 0.25, 0.25, 0.25], ["Rh", "4d", 0.75, 0.75, 0.75], ["Ga", "4b", 0.5, 0.5, 0.5]], "relaxed_in": "r²SCAN", "starting_structure": "a calculated one from the Open Quantum Materials Database"}, "ground_state": {"method": "r²SCAN", "program": "dft", "energy_above_hull_meV_per_atom": 10, "magnetic_order": "antiferromagnetic"}, "notes_on_the_results": {"notes": ["In the calculated order, spins are opposed in 2/3 of the Co–Co pairs at 4.22 Å and in none at 5.97 Å. The real crystal's pattern can be another.", "It isn't an altermagnet, since a translation takes one spin's atoms to the other's, which makes the two spins' bands the same at every k-point. None of the orders that were searched is one."]}}